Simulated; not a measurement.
{"material": "amorphous Ta₅₅Ga₂₇Pb₁₈ oxide", "family": "optical oxide films and glasses", "design": {"base": "Ta", "second": "Pb", "second_percent": 18, "third": "Ga", "third_percent": 27, "fourth": null, "fourth_percent": 0}, "nominal_atomic_percent": {"Ga": 9.12, "O": 66.22, "Pb": 6.08, "Ta": 18.58}, "method": "One cell of this glass, which learned potentials quenched from the melt and DFT then relaxed. One cell's values scatter about the glass's. Springs kept the hot anions from pairing. So fast a quench leaves more disorder than a real glass has, and the composition may really crystallise or unmix. VASP then calculated the cells in r²SCAN+rVV10 at one k-point, without spin. A cell counts as relaxed if no force is over 0.15 eV/Å. A learned potential proposes how the ions follow a strain or a field, and directions in which it slides are pinned. That can leave one cell's modulus a fifth too high. The moduli are Voigt's averages, an upper bound. Neighbours are counted within 1.32 times the cation's usual distance to its three nearest anions, and their means are over the cations. The mean bond length averages each kind of bond's median. The formation energy is from the elements' crystals and molecules, whose runs had their own cutoff and k-meshes, with no correction. The electrons' responses are plain r²SCAN's. The spectrum is of independent electrons on a finer mesh, with the empty bands raised by HSE06's shift. Tauc's line is fitted where α is 30,000 to 200,000 per cm, and no gap is given where it ends well below the cells' lowest transitions. The index is at 633 nm, from ε∞ in a finite field, with that spectrum's dispersion.", "check_against_measurements": {"summary": "Against measurements on dense films and bulk glasses of oxides and oxynitrides, this method's mean error, and its root-mean-square error in a change, were: density 1% low and 5% (45 cases); Young's modulus 18% low and 21% (29 cases); index 1% high and 3% (34 cases); dielectric constant κ 3% low and 37% (76 cases); Tauc gap 13% low and 23% (31 cases, and 1 with no value). Over amorphous materials of all sorts, they were 1% high and 2% for 50 bond lengths, and 1% high and 13% for 53 coordination numbers. No formation energy or thermal conductivity was compared.", "properties": {"density": {"bar": "met", "least_change_taken_as_resolved": "12%"}, "Young's modulus": {"bar": "missed, with an error in a change of 21% (23% among films), against a bar of 11% and 64% for predicting no change", "least_change_taken_as_resolved": "26%"}, "refractive index": {"bar": "missed, with an error in a change of 4.1% among films, against a bar of 3.5% and 19% for predicting no change", "least_change_taken_as_resolved": "7%"}, "dielectric constant κ": {"bar": "missed, with an error in a change of 37% (45% among films), against a bar of 15% and 90% for predicting no change", "least_change_taken_as_resolved": "57%"}, "Tauc gap": {"bar": "missed, with an error in a change of 23%, against a bar of 9% and 39% for predicting no change", "least_change_taken_as_resolved": "26%"}, "mean bond length": {"bar": "missed, with an error in a change of 2.7% among films, against a bar of 2% and 22% for predicting no change", "least_change_taken_as_resolved": "4%"}, "mean coordination number": {"bar": "missed, with an error in a change of 13% (15% among films), against a bar of 10% and 69% for predicting no change", "least_change_taken_as_resolved": "17%"}}}, "atoms_in_the_cell": {"Ga": 9, "O": 67, "Pb": 6, "Ta": 19}, "density_g_per_cm3": 7.192, "youngs_modulus_gpa": 80.795, "mean_coordination": 5.588, "mean_bond_length_angstrom": 2.114, "formation_energy_ev_per_atom": -2.601, "static_dielectric_constant": 16.332, "refractive_index": 2.047, "tauc_gap_ev": 4.569, "bulk_modulus_gpa": 58.448, "shear_modulus_gpa": 31.819, "electronic_dielectric_constant": 4.021, "hse06_gap_between_levels_at_gamma_ev": 4.301, "failures": [], "structure_from_the_learned_potential": {"cubic_cell_side_angstrom": 11.475, "positions_angstrom": {"Ga": [[7.128, 1.69, 9.283], [6.875, 8.507, 1.112], [5.202, 6.683, 10.754], [8.248, 8.078, 4.719], [9.965, 5.79, 3.6], [2.529, 0.501, 5.648], [3.568, 10.253, 7.629], [4.665, 4.176, 8.478], [10.396, 3.179, 7.827]], "O": [[3.985, 5.649, 6.269], [10.685, 1.263, 0.322], [4.29, 4.913, 3.065], [7.152, 3.025, 5.859], [0.161, 0.506, 2.867], [0.063, 4.118, 6.694], [6.066, 7.937, 9.688], [8.863, 0.563, 3.359], [7.908, 7.044, 6.232], [8.867, 4.937, 4.732], [4.659, 7.584, 3.903], [10.622, 1.36, 7.626], [2.018, 6.359, 7.773], [1.331, 1.379, 9.649], [8.003, 9.829, 4.861], [8.901, 4.286, 7.57], [3.729, 9.332, 5.971], [2.685, 11.066, 4.086], [11.245, 3.447, 9.475], [6.73, 5.415, 10.78], [11.198, 10.472, 9.376], [6.079, 5.172, 4.775], [8.661, 3.248, 0.898], [5.939, 9.663, 0.069], [3.502, 7.479, 11.068], [7.394, 9.416, 8.245], [1.818, 11.032, 7.237], [6.244, 3.351, 9.263], [6.637, 1.053, 7.675], [4.616, 2.399, 4.489], [9.279, 4.934, 10.603], [2.344, 2.674, 0.435], [1.115, 2.997, 2.891], [3.041, 8.5, 8.339], [3.161, 3.27, 9.145], [7.768, 9.675, 2.121], [4.682, 3.322, 6.783], [5.281, 7.691, 7.083], [0.253, 5.698, 4.197], [5.257, 10.278, 3.334], [0.412, 9.466, 4.074], [6.546, 0.978, 2.315], [9.838, 5.538, 1.854], [4.654, 10.64, 9.03], [6.5, 0.491, 4.958], [2.694, 9.07, 2.533], [2.214, 7.522, 5.125], [7.174, 0.16, 10.209], [8.205, 7.356, 0.534], [1.782, 5.236, 10.416], [0.084, 3.573, 0.505], [0.218, 9.461, 1.189], [1.956, 0.253, 1.24], [4.265, 5.786, 9.328], [11.257, 7.971, 6.546], [7.289, 7.232, 3.416], [4.107, 0.476, 6.583], [9.935, 7.573, 4.101], [10.456, 2.697, 4.503], [2.391, 4.285, 4.666], [6.97, 4.984, 2.011], [5.557, 7.118, 1.232], [0.672, 7.674, 9.926], [8.693, 2.695, 9.566], [1.374, 1.874, 5.626], [8.314, 6.6, 8.91], [6.555, 5.342, 7.732]], "Pb": [[7.922, 2.679, 3.085], [10.438, 0.362, 4.833], [4.389, 1.101, 2.488], [1.987, 5.029, 2.297], [11.082, 6.333, 8.162], [10.457, 8.93, 10.888]], "Ta": [[8.309, 5.519, 0.761], [7.569, 4.817, 6.035], [5.773, 6.242, 2.96], [0.582, 3.452, 5.001], [3.367, 7.35, 6.726], [4.232, 4.233, 4.995], [0.319, 7.762, 4.856], [2.396, 6.957, 9.69], [1.707, 3.35, 10.242], [7.769, 4.726, 9.269], [3.869, 9.286, 4.005], [5.71, 1.575, 6.18], [6.233, 10.053, 9.76], [9.986, 2.904, 11.127], [1.216, 10.328, 2.405], [0.78, 1.78, 1.45], [0.488, 0.314, 8.445], [6.966, 7.611, 7.911], [7.324, 10.946, 3.404]]}}, "structure_relaxed_by_dft": {"cubic_cell_side_angstrom": 11.379, "positions_angstrom": {"Ga": [[6.986, 1.663, 9.227], [6.874, 8.409, 1.385], [5.086, 6.676, 10.71], [8.168, 8.061, 4.579], [9.914, 5.719, 3.468], [2.575, 0.502, 5.573], [3.558, 10.142, 7.58], [4.548, 4.293, 8.251], [10.323, 3.157, 7.722]], "O": [[3.931, 5.417, 6.505], [10.546, 1.21, 0.353], [4.282, 4.727, 2.954], [7.085, 3.038, 5.754], [0.246, 0.461, 2.865], [0.105, 4.11, 6.642], [6.008, 7.854, 9.62], [8.9, 0.664, 3.249], [7.803, 7.032, 6.113], [8.724, 4.964, 4.587], [4.482, 7.367, 3.971], [10.54, 1.338, 7.554], [1.916, 6.295, 7.829], [1.303, 1.358, 9.652], [8.148, 9.841, 4.718], [8.825, 4.276, 7.462], [3.621, 9.19, 5.903], [2.86, 11.013, 3.973], [11.141, 3.438, 9.388], [6.678, 5.331, 10.731], [11.074, 10.36, 9.286], [5.964, 5.206, 4.775], [8.552, 3.246, 0.876], [5.878, 9.467, 0.223], [3.398, 7.546, 11.022], [7.331, 9.391, 8.265], [1.824, 10.961, 7.17], [6.122, 3.339, 9.129], [6.723, 0.99, 7.578], [4.572, 2.341, 4.437], [9.222, 4.882, 10.467], [2.378, 2.714, 0.463], [1.085, 2.969, 2.858], [2.947, 8.435, 8.293], [3.062, 3.349, 8.971], [7.999, 9.756, 1.889], [4.65, 3.161, 6.703], [5.215, 7.644, 7.027], [0.233, 5.589, 4.181], [5.474, 9.926, 3.289], [0.534, 9.37, 4.079], [6.483, 0.974, 2.228], [9.896, 5.497, 1.711], [4.578, 10.513, 9.058], [6.516, 0.483, 4.828], [2.781, 8.949, 2.483], [2.114, 7.264, 5.221], [7.018, 0.19, 10.252], [8.13, 7.305, 0.544], [1.736, 5.226, 10.483], [0.091, 3.495, 0.495], [0.24, 9.3, 1.218], [1.978, 0.211, 1.164], [4.166, 5.818, 9.296], [11.027, 7.934, 6.486], [7.055, 7.483, 3.212], [4.163, 0.379, 6.523], [9.85, 7.511, 3.958], [10.333, 2.707, 4.491], [2.401, 4.286, 4.635], [7.043, 5.023, 2.14], [5.408, 6.935, 1.214], [0.515, 7.631, 9.949], [8.571, 2.673, 9.468], [1.396, 1.858, 5.52], [8.241, 6.547, 8.806], [6.461, 5.327, 7.669]], "Pb": [[7.9, 2.721, 3.135], [10.361, 0.319, 4.845], [4.336, 1.305, 2.338], [1.953, 4.915, 2.014], [10.867, 6.33, 8.158], [10.204, 8.964, 10.908]], "Ta": [[8.265, 5.471, 0.739], [7.526, 4.832, 5.983], [5.611, 6.14, 2.93], [0.585, 3.468, 4.925], [3.299, 7.216, 6.751], [4.206, 4.156, 4.993], [0.283, 7.66, 4.836], [2.262, 6.963, 9.701], [1.682, 3.344, 10.153], [7.653, 4.653, 9.199], [3.946, 9.196, 3.964], [5.741, 1.505, 6.109], [6.147, 9.931, 9.825], [9.875, 2.855, 11.015], [1.295, 10.188, 2.375], [0.775, 1.711, 1.425], [0.495, 0.302, 8.395], [6.911, 7.599, 7.85], [7.396, 10.91, 3.227]]}}, "run_times": ["melt and quench on the learned potential PET-MAD-S 1.6 (with VASP's single points, to correct its pressure), 6 runs (100 to 103 atoms): 8,843 to 15,192 s each on 4 vCPUs (AMD EPYC).", "r²SCAN+rVV10 relaxation in VASP, 6 runs (100 to 103 atoms): 902 to 3,559 s each on 16 vCPUs (AMD EPYC, Intel Xeon).", "r²SCAN response to a field in VASP, 4 runs (100 to 101 atoms): 1,763 to 3,384 s each on 16 vCPUs (AMD EPYC, Intel Xeon).", "r²SCAN response to a field in VASP (again, by damped steps, as the Born charges had missed their sum rule), 3 runs (100 to 101 atoms): 2,104 to 4,771 s each on 16 vCPUs (AMD EPYC, Intel Xeon).", "r²SCAN+rVV10 force constants in VASP, 4 runs (100 to 101 atoms): 907 to 1,405 s each on 16 vCPUs (AMD EPYC, Intel Xeon).", "r²SCAN+rVV10 elastic constants in VASP, 6 runs (100 to 103 atoms): 1,629 to 2,357 s each on 16 vCPUs (AMD EPYC, Intel Xeon).", "HSE06 levels in VASP, 4 runs (100 to 101 atoms): 364 to 444 s each on 16 vCPUs (AMD EPYC, Intel Xeon).", "r²SCAN optical spectrum in VASP, 4 runs (100 to 101 atoms): 702 to 1,123 s each on 16 vCPUs (AMD EPYC, Intel Xeon)."]}